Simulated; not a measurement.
{"formula": "DyMnCu4P3", "space_group": "Pnma", "property": "electric field gradients and quadrupole couplings", "method": {"name": "r²SCAN", "program": "our DFT code", "known_error": "In our tests on 74 crystals, none a known magnet or with a U, 83 quadrupole couplings lay typically 10% from the measured ones, but small ones can be far off, and in four salts with nearly degenerate d orbitals Fe's Mössbauer splittings were mostly 1.6 to 3 times too large."}, "notes": ["The gradients are for atoms at rest. Vzz is the tensor's principal value of largest size. A coupling is the size of eQVzz/h, for the isotope's tabulated quadrupole moment Q (Stone, IAEA, INDC(NDS)-0833, 2021). A site's number counts its element's sites in the structure's order.", "The gradients are those of the magnetic state, whose order, uneven filling of the orbitals or slight distortion can give a site a gradient or an asymmetry that the structure's symmetry forbids. Where it makes a site's atoms differ, the largest is given. An NQR line leaves out the hyperfine field of that order, which would split it.", "In our tests on five metals of lanthanides with 4f in the core, each relaxed in both codes, our DFT code's and VASP's gradients at atoms other than the lanthanide and Pt differed by up to a quarter, and small ones and their asymmetries by more.", "Any hyperfine field from the 4f moments of Dy is left out.", "The remaining notes are on the crystal's structure and ground state.", "Dy is calculated as trivalent, with its 4f electrons held in the core, so their moment and levels are left out. Its PAW file is pslibrary's, regenerated with an added f projector that was set by agreement with VASP.", "r²SCAN can give a metal moments that are too large, or that the real one lacks, and can choose the wrong order."], "caution": "Some of these results are doubtful; see the notes after them.", "structure": {"cell": {"a": 12.558, "b": 3.77, "c": 10.82}, "sites": [["Dy", "4c", 0.2083, 0.25, 0.0793], ["Mn", "4c", 0.4814, 0.25, 0.2076], ["Cu", "4c", 0.1785, 0.25, 0.7837], ["Cu", "4c", 0.1958, 0.25, 0.3702], ["Cu", "4c", 0.4351, 0.25, 0.96], ["Cu", "4c", 0.4942, 0.25, 0.5881], ["P", "4c", 0.1217, 0.25, 0.5783], ["P", "4c", 0.3708, 0.25, 0.7559], ["P", "4c", 0.3852, 0.25, 0.4047]], "relaxed_in": "r²SCAN", "starting_structure": "a calculated one from the Materials Project"}, "values": {"sites": {"Dy": {"Vzz_1e21_V_per_m2": null}, "Mn": {"Vzz_1e21_V_per_m2": -1.71, "asymmetry": 0.04, "isotope": "55Mn", "quadrupole_coupling_size_MHz": 13.6, "highest_NQR_line_MHz": 4.08}, "Cu1": {"Vzz_1e21_V_per_m2": 0.93, "asymmetry": 0.65, "Vzz_axis": "along b", "isotope": "63Cu", "quadrupole_coupling_size_MHz": 4.93, "highest_NQR_line_MHz": 2.63}, "Cu2": {"Vzz_1e21_V_per_m2": -0.49, "asymmetry": 0.52, "Vzz_axis": "at 61° to its shortest bond (to P)", "isotope": "63Cu", "quadrupole_coupling_size_MHz": 2.63, "highest_NQR_line_MHz": 1.38}, "Cu3": {"Vzz_1e21_V_per_m2": 0.54, "asymmetry": 0.73, "Vzz_axis": "along b", "isotope": "63Cu", "quadrupole_coupling_size_MHz": 2.88, "highest_NQR_line_MHz": 1.57}, "Cu4": {"Vzz_1e21_V_per_m2": 0.68, "asymmetry": 0.14, "Vzz_axis": "along b", "isotope": "63Cu", "quadrupole_coupling_size_MHz": 3.59, "highest_NQR_line_MHz": 1.8}, "P1": {"Vzz_1e21_V_per_m2": 2.63, "asymmetry": 0.5}, "P2": {"Vzz_1e21_V_per_m2": 3.37, "asymmetry": 0.52}, "P3": {"Vzz_1e21_V_per_m2": -4.05, "asymmetry": 0.87}}}, "ground_state": {"method": "r²SCAN", "program": "our DFT code", "energy_above_hull_meV_per_atom": 0, "magnetic_order_without_4f_moments": "antiferromagnetic"}, "notes_on_the_results": {"notes": ["In 10²¹ V/m², Vzz comes out as −6.07 (asymmetry 0.59) at Dy. That isn't given as a value, since the 4f electrons are frozen as a round shell, which leaves out their own gradient.", "By Löwdin's projections, Cu1's d orbitals hold 9.74 electrons, and dxy + dx²−y² − (dxz + dyz)/2 − dz² is −0.01, with z along the axis of Vzz; Cu3's d orbitals hold 9.73 electrons, and dxy + dx²−y² − (dxz + dyz)/2 − dz² is −0.02, with z along the axis of Vzz; Cu4's d orbitals hold 9.74 electrons, and dxy + dx²−y² − (dxz + dyz)/2 − dz² is −0.01, with z along the axis of Vzz. These counts move charge from anions to cations, so they compare only between sites with like neighbours, and to about 0.03 electron. A positive imbalance makes Vzz more positive, but uneven p orbitals, which aren't counted, often outweigh it.", "At Mn, P1, P2 and P3, a coarser mesh of k-points may change the gradient by up to a quarter, or by 0.04 × 10²¹ V/m² where it is small.", "Where the asymmetry is near 1, Vzz's sign and axis say little.", "The remaining notes are on the crystal's structure and ground state.", "The ground state's bands, in r²SCAN, touch or overlap only slightly, and that functional can close a real gap."]}, "run_times": {"this_property": ["Our DFT code, r²SCAN single point with electric field gradients, 2 runs (36 atoms, spin-polarised): 4.0 min (108 k-points) and 5.2 min (216 k-points) on 16 vCPUs (Intel Xeon).", "Our DFT code, r²SCAN single point (36 atoms, 180 k-points, spin-polarised): 9.4 min on 16 vCPUs (Intel Xeon).", "Together these used 5.0 vCPU-hours."]}}